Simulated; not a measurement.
{"formula": "CrTiF5", "space_group": "C2/m", "property": "relaxed structure and formation energy", "method": {"name": "r²SCAN+U (U = 1 eV on Cr and 1.4 eV on Ti)", "program": "dft", "known_error": "On oxides and halides with a U in our tests, it missed measured formation enthalpies by 0.03 eV per atom and volumes by 1% on average. Its competing phases and elements may have used any of our builds. Put on one zero, their energies agreed within 0.13 meV per atom in nine of ten, but about one magnetic run in fifty ended in another state."}, "notes": ["A learned potential took the relaxation's first steps, and DFT finished it. No distortion of lower symmetry was looked for, except any that an order of spins or orbitals brings, so the crystal may be unstable against one.", "The hull is built from a list of measured and predicted phases of these elements, in the same method. Most of those were relaxed by a learned potential and then loosely by DFT, which in a few left the potential's cell as it was.", "The energies of the metals with a U, and of O₂, F₂ and Cl₂, each have a shift that is fitted to measured formation enthalpies.", "In our tests on fluorides of Cr and Co, the method favoured the metal's higher valence by about 0.2 eV per metal atom, which bears on the energy above the hull.", "A label such as F1 counts that element's sites, in the structure's order.", "The formation energy is relative to Cr's fitted energy, Ti's fitted energy and F₂'s fitted energy.", "Our list of phases has no other structure of this formula, so none was compared.", "Its gap is called direct or indirect in the zone of the magnetic cell, which is twice as large as the crystal's primitive cell and folds its bands.", "In our tests on five chlorides and bromides, the gap in r²SCAN with a U was up to 1.5 eV too narrow. We have tested no fluoride, whose gap may be several eV too narrow.", "r²SCAN+U can choose the wrong magnetic order, or give one to a crystal that really has none.", "With a U, an order of the d orbitals can distort a crystal far more than it really does."], "caution": "Some of these results are doubtful; see the notes after them.", "structure": {"cell": {"a": 7.239, "b": 7.772, "c": 3.964, "beta": 114.96}, "sites": [["Cr", "2a", 0, 0, 0], ["Ti", "2b", 0, 0.5, 0], ["F", "2d", 0, 0.5, 0.5], ["F", "4g", 0, 0.2527, 0], ["F", "4i", 0.1942, 0, 0.768]], "relaxed_in": "r²SCAN+U (U = 1 eV on Cr and 1.4 eV on Ti)", "before_relaxation": {"source": "a calculated one from the Alexandria database", "space_group": "Immm", "cell": {"a": 3.886, "b": 6.551, "c": 7.906}, "sites": [["Cr", "2a", 0, 0, 0], ["Ti", "2c", 0.5, 0.5, 0], ["F", "2d", 0.5, 0, 0.5], ["F", "4h", 0, 0.3036, 0.5], ["F", "4i", 0, 0, 0.2511]]}}, "values": {"formation_energy_eV_per_atom": -3.248, "energy_above_hull_meV_per_atom": 17, "band_gap_eV": 2.06, "gap_is_direct": false, "least_direct_gap_eV": 2.07, "density_g_per_cm3": 3.2, "volume_Å3_per_atom": 14.44, "magnetic_order": "antiferromagnetic", "kind_of_order_is_decided_in_this_method": true, "net_moment_μB_per_formula_unit": 0.0, "dimensions_of_bonding": 3, "is_polar": false, "nearest_neighbours_Å": {"Ti–F": 1.92, "Cr–F": 1.96}, "neighbours": {"Cr": "6 F (2 at 1.96, 2 at 1.98 and 2 at 2.76 Å) [CrF₄ square; 2 more F at 3.31 Å]", "Ti": "6 F (2 at 1.92, 2 at 1.98 and 2 at 2.01 Å) [TiF₆ octahedron]", "F1": "2 Ti at 1.98 Å (180° apart)", "F2": "1 Ti at 1.92 Å and 1 Cr at 1.96 Å (Ti–F–Cr 180°)", "F3": "2 Cr at 1.98 and 2.76 Å and 1 Ti at 2.01 Å"}, "shortest_distances_of_other_pairs_Å": {"Cr–Ti": 3.62, "Cr–Cr": 3.96, "Ti–Ti": 3.96}, "lowest_mixture_of_other_formulas": [{"formula": "CrTiF6", "space_group": "P-1", "share_of_atoms": 0.762, "formation_energy_eV_per_atom": -3.365, "structure_is_from": "our own calculations"}, {"formula": "TiF3", "space_group": "C2/c", "share_of_atoms": 0.191, "formation_energy_eV_per_atom": -3.682, "structure_is_from": "the Materials Project"}, {"formula": "Cr", "share_of_atoms": 0.048}], "energy_above_that_mixture_meV_per_atom": 17}, "measured": ["Measured on CrTiF5 (C2/c): saturation moment per atom 0.254 μB.", "Measured on CrTiF5 (phase not stated): saturation moment per atom 0.243 μB (4.2 K)."], "notes_on_the_results": {"notes": ["The crystal's relaxation began in space group Immm with 7 atoms in the primitive cell, and didn't keep that symmetry.", "Through its 6 F, Cr shares edges with 2 Cr, and corners with 6 Ti. Through its 6 F, Ti shares corners with 6 Cr and 2 Ti (Ti–F–Ti 180°).", "The lowest calculated mixture of competing phases rests on the fitted energy of Cr, with which that metal's compounds are usually off by 0.1 eV for each of its atoms, and seldom by over 0.3. Alloys and other metal-rich compounds of Cr are left out in r²SCAN+U, and one of them might lower the mixture.", "Occupations of the d shells' natural orbitals, out of 1 for each spin, with U = 1 eV on Cr and 1.4 eV on Ti: Cr, majority 0.99, 0.98, 0.97, 0.94, 0.18 and minority 0.13, 0.05 × 2, 0.03 × 2; Ti, majority 0.98, 0.19, 0.16, 0.11 × 2 and minority 0.17, 0.15, 0.09, 0.08, 0.07.", "The electrons with a U may settle in several states, and this is the lowest that a search found in this cell. The orbitals with a U have less symmetry than the starting structure, and the atoms were free to follow."]}, "run_times": {"relaxation_and_ground_state": ["The learned potential PET-OMat, first guess at the structure, which DFT may not use (7 atoms): 9 s on 4 vCPUs (AMD EPYC).", "r²SCAN+U single point, 45 runs (spin-polarised): from 5 s (7 atoms, 96 k-points) to 17 s (14 atoms, 72 k-points, light settings) on 4 vCPUs (AMD EPYC), summing to 7.8 min.", "r²SCAN+U single point, 4 runs (spin-polarised): from 8 s (14 atoms, 192 k-points) to 24 s (14 atoms, 250 k-points) on 16 vCPUs (AMD EPYC), summing to 52 s.", "r²SCAN+U search for the lowest filling of the orbitals, 3 runs (spin-polarised, light settings): from 9 s (14 atoms, 12 k-points) to 32 s (7 atoms, 32 k-points) on 4 vCPUs (AMD EPYC), summing to 62 s.", "r²SCAN+U relaxation, 5 runs (spin-polarised): from 7 s (7 atoms, 192 k-points, 6 steps) to 24 s (14 atoms, 250 k-points, 4 steps) on 16 vCPUs (AMD EPYC), summing to 66 s.", "r²SCAN+U relaxation (7 atoms, 90 k-points, spin-polarised, 6 steps): 13 s on 4 vCPUs (AMD EPYC).", "r²SCAN+U single point with band energies, 2 runs (14 atoms, 250 k-points, spin-polarised): 22 s (bands at 44 k-points) and 26 s (bands at 108 k-points) on 16 vCPUs (AMD EPYC).", "Together these used 81 vCPU-minutes."]}}